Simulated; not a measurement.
{"formula": "Cs2AuTaSe4", "space_group": "Fddd", "property": "Bader charges", "method": {"name": "r²SCAN+rVV10, with Bader's analysis of the density", "program": "our DFT code", "known_error": "In our tests on over 100 crystals, our DFT code's and VASP's mean charges of an element differed by 0.01 e in the median, and by about 0.3 e at most, in perchlorates, where our DFT code's match a calculation with all the electrons."}, "notes": ["A Bader charge is not an oxidation state: in a salt it's usually smaller, and in an alloy it also counts how the atoms share the space.", "Our own script averages the atoms' charges, and gives any maximum of the density on a bond between two like atoms of a non-metal or metalloid to those atoms.", "The values leave out spin–orbit coupling.", "The remaining notes are on the crystal's structure and ground state.", "The gap in r²SCAN+rVV10 is typically 20 to 30% too narrow, by our tests."], "structure": {"origin_choice": 2, "cell": {"a": 5.956, "b": 14.503, "c": 24.95}, "sites": [["Cs", "16g", 0.125, 0.125, 0.3027], ["Au", "8a", 0.125, 0.125, 0.125], ["Ta", "8b", 0.125, 0.125, 0.625], ["Se", "32h", 0.099, 0.2752, 0.8183]], "relaxed_in": "r²SCAN+rVV10", "starting_structure": "a calculated one from the Alexandria database"}, "values": {"mean_charges_e": {"Cs": 0.82, "Au": -0.16, "Ta": 1.79, "Se": -0.82}, "mean_basin_volumes_Å3": {"Cs": 39.4, "Au": 26.2, "Ta": 15.4, "Se": 37.2}}, "ground_state": {"method": "r²SCAN+rVV10", "program": "our DFT code", "energy_above_hull_meV_per_atom": 8, "magnetic_order": "none"}, "run_times": {"this_property": ["Our DFT code, r²SCAN+rVV10 single point with Bader charges (16 atoms, 80 k-points): 18 s on 16 vCPUs (Intel Xeon)."]}}